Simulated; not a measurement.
{"formula": "NiPdAu", "space_group": "P4/nmm", "property": "relaxed structure and formation energy", "method": {"name": "r²SCAN", "program": "dft", "known_error": "On magnetic metals in our tests, it missed measured formation enthalpies by 0.08 eV per atom and volumes by 2% on average. Its competing phases and elements may have used any of our builds. Put on one zero, their energies agreed within 0.13 meV per atom in nine of ten, but about one magnetic run in fifty ended in another state."}, "notes": ["A learned potential took the relaxation's first steps, and DFT finished it. No distortion of lower symmetry was looked for, except any that an order of spins or orbitals brings, so the crystal may be unstable against one.", "The values with spin–orbit coupling rest on a further run, with no atom moved and the spins started along c. All the others leave it out.", "The hull is built from a list of measured and predicted phases of these elements, in the same method. Most of those were relaxed by a learned potential and then loosely by DFT, which in a few left the potential's cell as it was.", "In our tests the cohesive energies of 22 transition metals missed by 0.4 eV per atom on average, and a compound carries its elements' errors in proportion.", "The states at the Fermi level are averaged over about 0.1 eV.", "The formation energy is relative to ferromagnetic fcc Ni, fcc Pd (ferromagnetic in r²SCAN, unlike the real metal; the moments lower that metal by about 10 meV per Pd atom) and fcc Au.", "Our list of phases has no other structure of this formula, so none was compared.", "r²SCAN can give a metal moments that are too large, or that the real one lacks, and can choose the wrong order."], "caution": "Some of these results are doubtful; see the notes after them.", "values": {"formation_energy_eV_per_atom": -0.012, "energy_above_hull_meV_per_atom": 61, "cohesive_energy_eV_per_atom": 4.07, "band_gap_eV": 0.0, "states_at_fermi_level_per_eV_per_atom": 0.54, "unenhanced_sommerfeld_coefficient_mJ_per_K2_per_mol_of_atoms": 1.27, "density_g_per_cm3": 13.92, "volume_Å3_per_atom": 14.39, "magnetic_order": "ferromagnetic", "kind_of_order_is_decided_in_this_method": false, "net_moment_μB_per_formula_unit": 1.0, "formation_energy_with_spin_orbit_eV_per_atom": -0.016, "band_gap_with_spin_orbit_eV": 0.0, "states_at_fermi_level_with_spin_orbit_per_eV_per_atom": 0.55, "dimensions_of_bonding": 3, "is_polar": false, "nearest_neighbours_Å": {"Ni–Ni": 2.39, "Ni–Pd": 2.59, "Au–Au": 2.8}, "neighbours": {"Ni": "8 Ni (4 at 2.39 and 4 at 2.80 Å) and 4 Pd at 2.59 Å", "Pd": "4 Ni at 2.59 Å, 4 Pd at 2.80 Å and 4 Au at 2.86 Å", "Au": "8 Au (4 at 2.80 and 4 at 2.96 Å) and 4 Pd at 2.86 Å [cuboctahedron]"}, "shortest_distances_of_other_pairs_Å": {"Ni–Au": 3.73}, "lowest_mixture_of_other_formulas": [{"formula": "PdAu", "space_group": "I4_1/amd", "share_of_atoms": 0.667, "formation_energy_eV_per_atom": -0.111, "structure_is_from": "our own calculations"}, {"formula": "Ni", "share_of_atoms": 0.333}], "energy_above_that_mixture_meV_per_atom": 61}, "structure": {"origin_choice": 2, "cell": {"a": 2.8, "c": 11.014}, "sites": [["Ni", "2c", 0.25, 0.25, 0.061], ["Pd", "2c", 0.25, 0.25, 0.7877], ["Au", "2c", 0.25, 0.25, 0.4001]], "relaxed_in": "r²SCAN", "before_relaxation": {"source": "a calculated one from the Alexandria database", "space_group": "P4/nmm", "origin_choice": 2, "cell": {"a": 2.831, "c": 11.134}, "sites": [["Ni", "2c", 0.25, 0.25, 0.0613], ["Pd", "2c", 0.25, 0.25, 0.7869], ["Au", "2c", 0.25, 0.25, 0.4004]]}}, "notes_on_the_results": {"notes": ["The magnetic order is undecided, since the lowest states are too close to rank with confidence."]}, "run_times": {"relaxation_and_ground_state": ["The learned potential PET-OMat, first guess at the structure, which DFT may not use (6 atoms): 8 s on 4 vCPUs (AMD EPYC).", "r²SCAN single point, 6 runs: from 8 s (6 atoms, 512 k-points, light settings) to 21 s (6 atoms, 1,296 k-points, spin-polarised) on 4 vCPUs (AMD EPYC), summing to 87 s.", "r²SCAN single point, 5 runs (spin-polarised): from 10 s (12 atoms, 256 k-points, light settings) to 46 s (24 atoms, 128 k-points, light settings) on 16 vCPUs, summing to 1.9 min.", "r²SCAN relaxation, 3 runs (spin-polarised): from 9 s (6 atoms, 486 k-points, 6 steps) to 37 s (12 atoms, 648 k-points, 5 steps) on 16 vCPUs (AMD EPYC), summing to 60 s.", "r²SCAN single point, 2 runs (spin-polarised, light settings): 28 s (12 atoms, 256 k-points) and 1.9 min (6 atoms, 512 k-points) on 4 vCPUs (AMD EPYC).", "r²SCAN single point (24 atoms, 128 k-points, spin-polarised, light settings): 42 s on 16 vCPUs (AMD EPYC).", "r²SCAN single point with band energies (6 atoms, 1,296 k-points, bands at 241 k-points, spin-polarised): 14 s on 16 vCPUs (AMD EPYC).", "r²SCAN single point with density of states (6 atoms, 200 k-points, 1,600-point k-mesh for the density of states, spin-polarised): 21 s on 4 vCPUs (AMD EPYC).", "r²SCAN+SOC single point with density of states (6 atoms, 200 k-points, 1,600-point k-mesh for the density of states): 14 s on 16 vCPUs (AMD EPYC).", "Together these used 82 vCPU-minutes."]}}